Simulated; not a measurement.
{"formula": "Sr2PtP2", "space_group": "C2/m", "property": "Bader charges", "method": {"name": "r²SCAN, with Bader's analysis of the density", "program": "our DFT code", "known_error": "In our tests on over 100 crystals, our DFT code's and VASP's mean charges of an element differed by 0.01 e in the median, and by about 0.3 e at most, in perchlorates, where our DFT code's match a calculation with all the electrons."}, "notes": ["Sites are numbered by element in the order of the structure's list, and are given only where an element's atoms differ by 0.05 e or more.", "A Bader charge is not an oxidation state: in a salt it's usually smaller, and in an alloy it also counts how the atoms share the space.", "Our own script averages the atoms' charges, and gives any maximum of the density on a bond between two like atoms of a non-metal or metalloid to those atoms.", "Electrons between the atoms, as in an electride, count as an atom's unless the density has a maximum there.", "The values leave out spin–orbit coupling."], "structure": {"cell": {"a": 11.399, "b": 4.088, "c": 10.798, "beta": 108.96}, "sites": [["Sr", "4i", 0.0876, 0, 0.4028], ["Sr", "4i", 0.2986, 0, 0.8563], ["Pt", "4i", 0.4305, 0, 0.1748], ["P", "4i", 0.0363, 0, 0.9141], ["P", "4i", 0.3458, 0, 0.3523]], "relaxed_in": "r²SCAN", "starting_structure": "a calculated one from the Alexandria database"}, "values": {"mean_charges_e": {"Sr": 1.42, "Pt": -0.89, "P": -0.97}, "charges_of_unlike_sites_e": {"P1": -0.49, "P2": -1.46}, "mean_basin_volumes_Å3": {"Sr": 19.1, "Pt": 26.2, "P": 27.4}}, "ground_state": {"method": "r²SCAN", "program": "our DFT code", "energy_above_hull_meV_per_atom": 48, "magnetic_order": "none"}, "run_times": {"this_property": ["Our DFT code, r²SCAN single point with Bader charges (10 atoms, 400 k-points): 14 s on 16 vCPUs (AMD EPYC)."]}}